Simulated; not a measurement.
{"formula": "Cs5NbS4F2", "space_group": "Amm2", "property": "electric field gradients and quadrupole couplings", "method": {"name": "r²SCAN+rVV10", "program": "dft", "known_error": "In our tests on 74 crystals, 83 quadrupole couplings of various elements lay typically 10% from the measured ones, and within 25% four times in five, though small ones can be far off."}, "notes": ["The gradients are for atoms at rest. Vzz is the tensor's principal value of largest size. A coupling is the size of eQVzz/h, for the isotope's tabulated quadrupole moment Q (Stone, IAEA, INDC(NDS)-0833, 2021). A site's number counts its element's sites in the structure's order.", "The remaining notes are on the crystal's structure and ground state.", "The gap in r²SCAN+rVV10 is typically 20 to 30% too narrow, by our tests."], "caution": "Some of these results are doubtful; see the notes after them.", "structure": {"cell": {"a": 8.964, "b": 12.345, "c": 7.742}, "sites": [["Cs", "2a", 0, 0, 0], ["Cs", "8f", 0.2286, 0.1982, 0.3983], ["Nb", "2b", 0.5, 0, 0.8957], ["S", "4c", 0.291, 0, 0.726], ["S", "4e", 0.5, 0.1465, 0.0741], ["F", "4d", 0, 0.2121, 0.1341]], "relaxed_in": "r²SCAN+rVV10", "starting_structure": "a calculated one from the Alexandria database"}, "values": {"sites": {"Cs1": {"Vzz_1e21_V_per_m2": -11.0, "asymmetry": 0.47, "isotope": "133Cs", "quadrupole_coupling_size_MHz": 0.916, "highest_NQR_line_MHz": 0.192}, "Cs2": {"Vzz_1e21_V_per_m2": 8.72, "asymmetry": 0.52, "isotope": "133Cs", "quadrupole_coupling_size_MHz": 0.723, "highest_NQR_line_MHz": 0.151}, "Nb": {"Vzz_1e21_V_per_m2": 1.63, "asymmetry": 0.58, "Vzz_axis": "along b", "isotope": "93Nb", "quadrupole_coupling_size_MHz": 12.6, "highest_NQR_line_MHz": 2.04}, "S1": {"Vzz_1e21_V_per_m2": -1.03, "asymmetry": 0.04, "isotope": "33S", "quadrupole_coupling_size_MHz": 1.73, "highest_NQR_line_MHz": 0.867}, "S2": {"Vzz_1e21_V_per_m2": -0.94, "asymmetry": 0.04, "isotope": "33S", "quadrupole_coupling_size_MHz": 1.58, "highest_NQR_line_MHz": 0.791}, "F": {"Vzz_1e21_V_per_m2": -0.22, "asymmetry": 0.96}}}, "ground_state": {"method": "r²SCAN+rVV10", "program": "dft", "energy_above_hull_meV_per_atom": 72, "magnetic_order": "none"}, "notes_on_the_results": {"notes": ["By Löwdin's projections, Nb's d orbitals hold 3.80 electrons, and dxy + dx²−y² − (dxz + dyz)/2 − dz² is +0.02, with z along the axis of Vzz. These counts move charge from anions to cations, so they compare only between sites with like neighbours, and to about 0.03 electron. A positive imbalance makes Vzz more positive, but uneven p orbitals, which aren't counted, often outweigh it.", "Where the asymmetry is near 1, Vzz's sign and axis say little."]}, "run_times": {"this_property": ["r²SCAN+rVV10 single point with electric field gradients (12 atoms, 96 k-points): 49 s on 4 vCPUs (Intel Xeon).", "r²SCAN+rVV10 single point (12 atoms, 96 k-points): 60 s on 4 vCPUs (Intel Xeon).", "Together these used 7.3 vCPU-minutes."]}}